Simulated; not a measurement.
{"formula": "C15H24CrN3", "space_group": "R3", "property": "effective masses", "method": {"name": "r²SCAN+rVV10 without spin–orbit coupling or phonons, as the bare bands' conductivity masses, averaged over each edge's carriers at 300 K", "program": "The DFT code and BoltzTraP2 26.3.1"}, "notes": ["A carrier's mass is the harmonic mean over directions.", "The distance to the next band is the least at one k-point, among the states within 0.1 eV of the edge.", "A density-of-states mass is that of one band with both spins which would hold as many carriers.", "The moments are held in their order, which a real crystal may have lost at 300 K. Another order, even of nearly the same energy, can halve or double a heavy mass.", "Values are capped at 50 mₑ. A heavier mass is only rough, and the interpolation's noise can make it far too light.", "Coordinates of k are in the reciprocal axes of the conventional cell.", "The remaining notes are on the crystal's structure and ground state.", "Without a U, the gap in r²SCAN+rVV10 of a compound with moments on an open d shell can be several times too narrow.", "r²SCAN+rVV10 can choose the wrong magnetic order, or give one to a crystal that really has none."], "caution": "Some of these results are doubtful; see the notes after them.", "structure": {"cell": {"a": 13.408, "c": 7.108}, "sites": [["N", "9b", 0.0078, 0.1246, 0], ["H", "9b", 0.0211, 0.2887, 1.0076], ["H", "9b", 0.0221, 0.7358, 0.4858], ["H", "9b", 0.0412, 0.8149, 0.9706], ["H", "9b", 0.0508, 0.2459, 0.7857], ["H", "9b", 0.0984, 0.8652, 0.199], ["H", "9b", 0.1017, 0.0423, 0.2777], ["H", "9b", 0.1497, 0.39, 0.5321], ["H", "9b", 0.2133, 0.7864, 0.8506], ["Cr", "3a", 0, 0, 0.7973], ["C", "9b", 0.0022, 0.8734, 0.6457], ["C", "9b", 0.0113, 0.7981, 0.5633], ["C", "9b", 0.0505, 0.875, 0.0821], ["C", "9b", 0.1164, 0.4456, 0.576], ["C", "9b", 0.1486, 0.0821, 0.1486]], "relaxed_in": "r²SCAN+rVV10", "starting_structure": "a measured one from the Crystallography Open Database"}, "values": {"electron_mass_mₑ": 21, "electron_masses_by_direction_mₑ": {"in the ab plane": 35, "along c": 12}, "electron_density_of_states_mass_mₑ": 11, "effective_density_of_conduction_states_at_300_K_per_cm3": 8.6e+20, "conduction_bottom_at": "near k = (0, 0, 0.46)", "distance_to_the_next_conduction_band_of_its_spin_eV": 0.0, "distance_to_the_conduction_bottom_of_the_other_spin_eV": 0.86, "hole_mass_mₑ": 40, "hole_masses_by_direction_mₑ": {"in the ab plane": "over 50", "along c": 18}, "hole_density_of_states_mass_mₑ": 11, "effective_density_of_valence_states_at_300_K_per_cm3": 9.7e+20, "valence_top_at": "zone-boundary point k = (0, 1, 0.5)", "distance_to_the_next_valence_band_of_its_spin_eV": 0.01, "distance_to_the_valence_top_of_the_other_spin_eV": 0.9}, "ground_state": {"method": "r²SCAN+rVV10", "program": "dft", "energy_above_hull_meV_per_atom": 296, "magnetic_order": "ferromagnetic", "kind_of_order_is_decided_in_this_method": false}, "notes_on_the_results": {"notes": ["Holes, whose edge lies at the zone-boundary point k = (0, 1, 0.5): 110 mₑ in the ab plane and 17.5 along c, with a harmonic mean of 39.6. Their density-of-states mass, that of one band with both spins which would hold as many carriers as all their valleys do, is 11.4 mₑ. At the edge's own wavevector, the next band of its spin lies 0.08 eV lower. Among the states within 0.1 eV of the edge, that vertical distance falls to about 0.01 eV. The other spin's edge lies about 0.90 eV lower.", "The remaining notes are on the crystal's structure and ground state.", "Its volume ends 6% smaller than in the measured structure from which it began. The calculation leaves out thermal and zero-point expansion.", "The magnetic order is undecided, since the lowest states are too close to rank with confidence. The spins lie 7.1 Å or more apart and hardly couple, so they would be paramagnetic at all but the lowest temperatures.", "The gap depends on the order: in r²SCAN+rVV10 and on the same k-points, another state, with opposed spins and no net moment, has a gap that is 0.06 eV wider."], "on_the_method": {"known_error": "We have no test on magnets or on crystals of molecules or on bands as narrow as its electrons' and holes', whose masses depend strongly on the functional, and whose real carriers often hop as small polarons."}}, "run_times": {"this_property": ["r²SCAN+rVV10 single point with band energies, 5 runs (43 atoms, 128 k-points, spin-polarised): from 15 s (bands at 28 k-points) to 83 s (bands at 320 k-points) on 16 vCPUs (AMD EPYC), summing to 3.6 min.", "BoltzTraP2, band interpolation and Boltzmann transport (43 atoms, 6 bands, 140 irreducible k-points): 5 s on 4 vCPUs (AMD EPYC).", "Together these used 58 vCPU-minutes."]}}